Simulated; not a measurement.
{"formula": "CaAg2Zn9", "space_group": "R-3m", "property": "plasma frequency and Fermi velocity", "method": {"name": "r²SCAN", "program": "The DFT code and BoltzTraP2 26.3.1", "known_error": "In our tests on 28 metals, its plasma frequencies missed the measured ones by 13% in the median and were mostly too high, most of all in the magnets Fe and FeSn, at 1.7 and 2.6 times the measured."}, "notes": ["BoltzTraP2 interpolated the bands from 2128 irreducible k-points. The sums over the Fermi surface are at 300 K, without spin–orbit coupling. The plasma frequency is Drude's, unscreened. All electrons are taken to have one mean free path λ, which isn't calculated. Correlations that make electrons heavier are left out."], "values": {"plasma_frequency_eV": 3.86, "rms_fermi_velocity_1e5_m_per_s": 6.3, "resistivity_times_mean_free_path_1e-16_ohm_m2": 23.5, "lowest_plasma_frequency_eV": 3.69, "highest_plasma_frequency_eV": 3.94, "resistivity_times_mean_free_path_along_best_axis_1e-16_ohm_m2": 22.3, "resistivity_times_mean_free_path_along_worst_axis_1e-16_ohm_m2": 26.2}, "structure": {"cell": {"a": 5.15, "c": 24.822}, "sites": [["Ca", "3a", 0, 0, 0], ["Ag", "6c", 0, 0, 0.1404], ["Zn", "3b", 0, 0, 0.5], ["Zn", "6c", 0, 0, 0.3334], ["Zn", "18h", 0.1641, 0.8359, 0.2468]], "relaxed_in": "r²SCAN", "starting_structure": "a calculated one from the Alexandria database"}, "ground_state": {"method": "r²SCAN", "program": "dft", "energy_above_hull_meV_per_atom": 33, "magnetic_order": "none"}, "notes_on_the_results": {"notes": ["The plasma frequency is 3.94 eV in the ab plane and 3.69 along c, with a root mean square of 3.86. On their own k-mesh, these sums have 0.23 states per eV and atom at the Fermi level.", "The resistivity times λ is 22.3 × 10⁻¹⁶ Ω m² in the ab plane and 26.2 along c, with a harmonic mean of 23.5."]}, "run_times": {"this_property": ["r²SCAN single point with band energies (12 atoms, 256 k-points, bands at 58 k-points): 17 s on 4 vCPUs (AMD EPYC).", "r²SCAN single point with band energies, 9 runs (12 atoms, 256 k-points): from 11 s (bands at 132 k-points) to 31 s (bands at 1,064 k-points) on 16 vCPUs, summing to 3.2 min.", "BoltzTraP2, band interpolation and Boltzmann transport, 5 runs (12 atoms, 5 bands): from 6 s (58 irreducible k-points) to 35 s (2,128 irreducible k-points) on 4 vCPUs (Intel Xeon), summing to 73 s.", "Together these used 57 vCPU-minutes."]}}